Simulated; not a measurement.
{"formula": "BaCu2O4", "space_group": "I4_1/a", "property": "Seebeck coefficient against doping and temperature", "of": {"carriers": "electrons"}, "method": {"name": "Boltzmann equation at a constant relaxation time, on r²SCAN's bands with spin–orbit coupling", "program": "The DFT code and BoltzTraP2 26.3.1", "known_error": "In our only tests with gaps over 1 eV in r²SCAN, on three oxides and TiCoSb, whose gaps reach 2.2 eV, it fell short of all 14 measured coefficients, typically by a third."}, "notes": ["BoltzTraP2 interpolated the bands from 188 k-points that symmetry leaves distinct, and misses further points near the edges by about 1 meV.", "Each mass is that of one parabolic band with as many electrons and the same conductivity or Seebeck coefficient. Those are of the electrons alone, and count the undoped crystal's own among them.", "The values without an axis are for grains of all orientations side by side.", "While one sign of carrier conducts, the coefficient depends on how the relaxation time changes with energy, and not on its length. The second set of values has scattering in proportion to the density of states, which in doped crystals missed measurements by more, nearly always falling short, and sometimes had the wrong sign.", "Doping only moves the Fermi level in the static crystal's bands, which is crude at 10²¹ per cm³. Phonon drag and polarons are left out, and whether the crystal can be so doped or so heated isn't calculated.", "The remaining notes are on the crystal's structure and ground state.", "In our tests on oxides and fluorides of Cu or Ag that is beyond divalent, the gap in r²SCAN was typically 45 to 65% narrower than HSE06's, which may itself be too wide."], "caution": "Some of these results are doubtful; see the notes after them.", "values": {"net_doping_per_cm3": [1e+18, 1e+19, 1e+20, 1e+21], "seebeck_coefficient_microvolt_per_K": {"300 K": [-835, -637, -438, -239], "600 K": [-647, -680, -485, -286], "900 K": [78, -152, -485, -310]}, "seebeck_coefficient_with_scattering_by_density_of_states_microvolt_per_K": {"300 K": [-914, -716, -518, -327], "600 K": [-855, -758, -561, -360], "900 K": [-344, -492, -549, -355]}, "seebeck_coefficient_by_axis_microvolt_per_K": {"a": {"300 K": [-837, -639, -441, -241], "600 K": [-665, -679, -484, -284], "900 K": [42, -185, -487, -310]}, "c": {"300 K": [-831, -632, -434, -236], "600 K": [-613, -682, -487, -288], "900 K": [139, -94, -481, -309]}}, "conductivity_over_relaxation_time_1e18_per_ohm_m_s": {"300 K": [0.002, 0.02, 0.2, 1.9], "600 K": [0.0022, 0.018, 0.18, 1.8], "900 K": [0.049, 0.05, 0.19, 1.9]}, "conductivity_over_relaxation_time_by_axis_1e18_per_ohm_m_s": {"a": {"300 K": [0.002, 0.02, 0.2, 1.9], "600 K": [0.0022, 0.018, 0.18, 1.8], "900 K": [0.046, 0.048, 0.19, 1.8]}, "c": {"300 K": [0.002, 0.02, 0.2, 1.9], "600 K": [0.0023, 0.018, 0.18, 1.8], "900 K": [0.054, 0.054, 0.19, 1.9]}}, "undoped_seebeck_coefficient_microvolt_per_K": {"600 K": 219, "900 K": 105}, "undoped_seebeck_coefficient_with_scattering_by_density_of_states_microvolt_per_K": {"600 K": -299, "900 K": -322}, "undoped_seebeck_coefficient_by_axis_microvolt_per_K": {"a": {"600 K": 171, "900 K": 69}, "c": {"600 K": 300, "900 K": 165}}, "undoped_conductivity_over_relaxation_time_1e18_per_ohm_m_s": {"600 K": 0.0014, "900 K": 0.049}, "undoped_conductivity_over_relaxation_time_by_axis_1e18_per_ohm_m_s": {"a": {"600 K": 0.0014, "900 K": 0.046}, "c": {"600 K": 0.0016, "900 K": 0.055}}, "undoped_carriers_of_each_sign_per_cm3": {"600 K": 3.2e+17, "900 K": 1.1e+19}, "fermi_level_above_the_conduction_band_bottom_eV": {"300 K": [-0.21, -0.15, -0.09, -0.02], "600 K": [-0.44, -0.32, -0.2, -0.08], "900 K": [-0.49, -0.46, -0.32, -0.14]}, "conductivity_mass_in_electron_masses": {"300 K": [14, 14, 14, 15], "600 K": [16, 16, 16, 16], "900 K": [15, 15, 15, 15]}, "seebeck_mass_in_electron_masses": {"300 K": [14, 14, 14, 13], "600 K": [10, 10, 10, 9.8], "900 K": [8.1, 8.1, 8.1, 7.9]}, "highest_power_factor_over_relaxation_time_1e10_W_per_m_K2_s": {"300 K": 11, "600 K": 14, "900 K": 18}, "doping_at_that_power_factor_per_cm3": {"300 K": 1e+21, "600 K": 1e+21, "900 K": 1e+21}, "seebeck_coefficient_at_that_power_factor_microvolt_per_K": {"300 K": -239, "600 K": -286, "900 K": -310}, "gap_of_these_bands_eV": 1.01}, "structure": {"origin_choice": 2, "cell": {"a": 6.27, "c": 9.456}, "sites": [["Ba", "4a", 0, 0.25, 0.125], ["Cu", "8d", 0, 0, 0.5], ["O", "16f", 0.1462, 0.0058, 0.6682]], "relaxed_in": "r²SCAN", "starting_structure": "a calculated one, made by putting other elements into a structure from the Materials Project or the Crystallography Open Database and relaxing it with the learned potential PET-OMat"}, "ground_state": {"method": "r²SCAN", "program": "dft", "energy_above_hull_meV_per_atom": 42, "magnetic_order": "none"}, "notes_on_the_results": {"notes": ["The undoped crystal's own electrons and holes change the coefficient by 10 μV/K or more up to 10¹⁸ per cm³ at 600 K and up to 10²⁰ at 900 K, and the second set's often at heavier doping and lower temperature too. Those values, of which some even have their sign reversed, hang on the gap, and on giving electrons and holes the same relaxation time. r²SCAN usually makes a gap too narrow. HSE06 gives these bands a gap of 2.22 eV.", "The electrons are so heavy that they may hop rather than move in bands, which the calculation assumes.", "The bands have a gap of 1.01 eV, against a gap of 1.01 eV without spin–orbit coupling.", "Within 0.3 eV of their bottom, the conduction bands have minima at a point near k = (0.4, 0.25, 0.04) (one valley) and at the zone-boundary point k = (0.5, 0.5, 0) (2 valleys, 0.03 eV higher). Here k is in the reciprocal axes of the conventional cell. Valleys with a barrier of under 15 meV between them count as one.", "The undoped values hang on the gap, and the coefficient above all on the assumption that electrons and holes have the same relaxation time. At 600 and 900 K the two sets disagree even in its sign, so the bands alone don't settle it. At 300 K the gap is too wide for the sums to give them.", "The highest power factor is sought among the dopings of 10¹⁷ to 10²¹ per cm³ that give the coefficient the carriers' own sign, and leave the Fermi level within 0.5 eV of the gap. At 300, 600 and 900 K it is still rising at one of those limits.", "The remaining notes are on the crystal's structure and ground state.", "The crystal lies 42 meV per atom above another structure of this formula, one from our own calculations in space group Cmmm."]}, "run_times": {"this_property": ["r²SCAN+SOC single point with band energies, 3 runs (14 atoms, 4×4×4 k-mesh): from 10 s (bands at 12 k-points) to 46 s (bands at 180 k-points) on 16 vCPUs (AMD EPYC), summing to 72 s.", "BoltzTraP2, band interpolation and Boltzmann transport (14 atoms, 16 bands, 188 irreducible k-points): 8 s on 4 vCPUs (AMD EPYC).", "BoltzTraP2, band interpolation and search for valleys (14 atoms, 16 bands, 188 irreducible k-points): 7 s on 4 vCPUs (AMD EPYC).", "Together these used 20 vCPU-minutes."]}}